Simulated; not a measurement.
{"formula": "C6H6S6", "space_group": "P2_1/c", "property": "effective masses", "method": {"name": "r²SCAN+rVV10 without spin–orbit coupling or phonons, as the bare bands' conductivity masses, averaged over each edge's carriers at 300 K", "program": "The DFT code and BoltzTraP2 26.3.1"}, "notes": ["A carrier's mass is the harmonic mean over directions.", "The distance to the next band is the least at one k-point, among the states within 0.1 eV of the edge.", "Coordinates of k are in the reciprocal axes of the conventional cell.", "The remaining notes are on the crystal's structure and ground state.", "In a crystal of molecules, the gap in r²SCAN+rVV10 was typically 35 to 45% narrower than by G₀W₀ in our tests."], "caution": "Some of these results are doubtful; see the notes after them.", "structure": {"cell": {"a": 8.021, "b": 6.016, "c": 10.131, "beta": 103.6}, "sites": [["C", "4e", 0.069, 0.0606, 0.4728], ["C", "4e", 0.3915, 0.7245, 0.5675], ["C", "4e", 0.3991, 0.5741, 0.1252], ["H", "4e", 0.018, 0.2187, 0.4267], ["H", "4e", 0.5028, 0.6164, 0.5933], ["H", "4e", 0.5182, 0.525, 0.1949], ["S", "4e", 0.1356, 0.5904, 0.8376], ["S", "4e", 0.2206, 0.6223, 0.4419], ["S", "4e", 0.2538, 0.1429, 0.606]], "relaxed_in": "r²SCAN+rVV10", "starting_structure": "a measured one from the Crystallography Open Database"}, "values": {"electron_mass_mₑ": 1.7, "electron_masses_by_direction_mₑ": {"along b": 0.82, "at 10° from c": 3.3, "at 10° from the normal to the bc plane": 4.2}, "electron_density_of_states_mass_mₑ": 3.4, "effective_density_of_conduction_states_at_300_K_per_cm3": 1.5e+20, "conduction_bottom_at": "near k = (0.5, 0.44, 0)", "distance_to_the_next_conduction_band_eV": 0.0, "hole_mass_mₑ": 5.1, "hole_masses_by_direction_mₑ": {"at 2° from a": 3.6, "along b": 3.7, "at 2° from the normal to the ab plane": 29}, "hole_density_of_states_mass_mₑ": 7.5, "effective_density_of_valence_states_at_300_K_per_cm3": 5.1e+20, "valence_top_at": "near k = (0.5, 0.44, 0)", "distance_to_the_next_valence_band_eV": 0.0}, "ground_state": {"method": "r²SCAN+rVV10", "program": "dft", "energy_above_hull_meV_per_atom": 220, "magnetic_order": "none"}, "notes_on_the_results": {"notes": ["Two bands meet at the valence top, to within 5 meV.", "The remaining notes are on the crystal's structure and ground state.", "Another structure of this formula, a measured one (COD 2007879) in space group P2_1/c too, made of separate C₄H₄S₄ molecules, lies 67 meV per atom below the crystal."], "on_the_method": {"known_error": "We have no test on crystals of molecules or on bands as narrow as its holes', whose masses depend strongly on the functional, and whose real carriers often hop as small polarons."}}, "run_times": {"this_property": ["r²SCAN+rVV10 single point with band energies, 7 runs (36 atoms, 24 k-points): from 6 s (bands at 1 k-point) to 31 s (bands at 320 k-points) on 16 vCPUs (AMD EPYC), summing to 2.4 min.", "BoltzTraP2, band interpolation and Boltzmann transport (36 atoms, 8 bands, 763 irreducible k-points): 32 s on 4 vCPUs (AMD EPYC).", "Together these used 40 vCPU-minutes."]}}